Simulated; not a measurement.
{"formula": "MgGeO3", "space_group": "Cmcm", "property": "band gap", "method": {"name": "HSE06, without phonons or spin–orbit coupling, but for the values that name the coupling", "program": "dft"}, "notes": ["HSE06's band edges were sought on its k-mesh, at points where the ground state's bands lie at or near their edges, and where its own levels pointed to a narrower gap. So a place that symmetry doesn't fix is usually taken from those bands, and is only rough.", "Coordinates of k are in the reciprocal axes of the conventional cell."], "caution": "The crystal's structure or ground state is in some doubt; see the notes after the results.", "values": {"band_gap_eV": 4.73, "gap_type": "indirect, but nearly direct", "valence_top_at": "near k = (0.1, 0, 0)", "conduction_bottom_at": "Γ", "least_direct_gap_eV": 4.75, "least_direct_gap_at": "Γ", "band_gap_with_spin_orbit_eV": 4.73}, "measured": ["Measured on MgGeO3 (Pbca): optical gap 5.68 eV (polycrystal, 295 K, diffuse reflectance)."], "structure": {"cell": {"a": 2.809, "b": 9.342, "c": 6.931}, "sites": [["Mg", "4c", 0, 0.26, 0.25], ["Ge", "4a", 0, 0, 0], ["O", "4c", 0, 0.9169, 0.25], ["O", "8f", 0, 0.3691, 0.5599]], "relaxed_in": "r²SCAN", "starting_structure": "a calculated one from the Materials Project"}, "ground_state": {"method": "r²SCAN", "program": "dft", "energy_above_hull_meV_per_atom": 140, "band_gap_eV": 3.68, "magnetic_order": "none"}, "notes_on_the_results": {"notes": ["At their nearest, the two edges' k-points lie 0.22 Å⁻¹ apart.", "Spin–orbit coupling doesn't change the gap in r²SCAN on this structure, and so is taken not to change HSE06's.", "The remaining notes are on the crystal's structure and ground state.", "The crystal lies 140 meV per atom above another structure of this formula, a measured one (COD 9000963) in space group C2/c."], "on_the_method": {"known_error": "In our tests on crystals other than halides to which it gave 4 to 6 eV, HSE06 missed 14 measured band gaps by 0.4 eV on average, nearly always too narrow, and 28 edges of absorption by as much, either way."}}, "run_times": {"this_property": ["HSE06 single point with band energies (10 atoms, 81 k-points, bands at 4 k-points): 21 s on 16 vCPUs (AMD EPYC).", "r²SCAN+SOC single point with band energies (10 atoms, 120 k-points, with a search for the band edges over many further k-points): 27 s on 16 vCPUs (AMD EPYC).", "Together these used 13 vCPU-minutes.", "Of these, the runs added for a study of the band edges with spin–orbit coupling (methods run: r²SCAN+SOC) used 7.2 vCPU-minutes.", "A calculation may also rest on runs that weren't added for it."]}}